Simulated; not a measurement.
{"formula": "Hf6Ni16Si7", "space_group": "Fm-3m", "property": "optical response and colour of a metal", "method": {"name": "r²SCAN", "program": "dft", "known_error": "In our tests on 21 metals, its reflectance near 633 nm missed the measured one by 4 percentage points in the median, but by 19 to 28 in copper, TiN and AuAl₂, and in an earlier test by 38 in VN."}, "notes": ["The spectrum is that of independent particles, without local fields or spin–orbit coupling. The free electrons' damping isn't calculated, but taken as 0.1 eV. The transitions between bands are smeared by 0.1 eV, and their lifetimes, which would smooth peaks and dips, are left out.", "A reflectance is a flat surface's at normal incidence, and the colour is that of its mirror reflection in daylight. They and ε are means over polarisations. The film is free-standing and has that mean ε, and the sunlight is AM1.5G. The sphere is far smaller than the wavelength, and a value for a range is a mean over photon energy. The dip is the lowest clear local minimum from 390 to 750 nm, and its place is only rough.", "The lowest plasmon is taken as the first energy at which ε₁ rises through zero with an ε₂ under 2, or under 5 if that zero is sharp. The strongest peak of energy loss can lie far higher. Over 8 eV ε₁ often grazes zero, so the plasmon can be many eV wide, and another zero could have counted. Its energy hasn't been tested against measurement."], "structure": {"cell": {"a": 11.322}, "sites": [["Hf", "24e", 0.294, 0, 0], ["Ni", "32f", 0.1182, 0.1182, 0.1182], ["Ni", "32f", 0.3313, 0.3313, 0.3313], ["Si", "4a", 0, 0, 0], ["Si", "24d", 0, 0.25, 0.25]], "relaxed_in": "r²SCAN", "starting_structure": "a calculated one from the Materials Project"}, "values": {"unscreened_plasma_energy_of_free_electrons_eV": 2.1, "lowest_plasmon_eV": 19.31, "interband_onset_eV": null, "reflectance_percent": {"450 nm": 51, "550 nm": 55, "633 nm": 55, "650 nm": 53}, "permittivity_at_633_nm": {"ε1": 5.0, "ε2": 25}, "dip_in_reflectance": {"wavelength_nm": 720, "reflectance_percent": 46}, "interband_ε2": {"0.5 eV": 104, "0.75 eV": 56, "1 eV": 44, "1.25 eV": 21, "1.5 eV": 19, "2 eV": 25, "3 eV": 13, "5 eV": 8.2}, "colour_CIELAB": {"L*": 79, "a*": -2, "b*": 4, "C*": 5}, "sunlight_absorbed_by_an_opaque_piece_percent": 43, "daylight_through_a_10_nm_film_percent": 21, "absorption_of_a_small_sphere_in_water_um2_per_um3": {"400 to 700 nm": 15, "700 to 1350 nm": 6.2}, "mean_interband_ε2_from_800_to_2500_nm": 43}, "ground_state": {"method": "r²SCAN", "program": "dft", "energy_above_hull_meV_per_atom": 0, "magnetic_order": "none"}, "notes_on_the_results": {"notes": ["The mean ε₁ first rises through zero at 1.56 eV, but with an ε₂ of 18 that is too damped to count as a plasmon. The lowest zero that is sharp, or has little loss, is the plasmon at 19.31 eV.", "Up to 8 eV, the mean ε₂ of the transitions between bands has a local peak of 25 at 2.0 eV. It is already over 1 at 0.3 eV, the lowest energy that is looked at, so no onset is given. A clear window, in which it stays under 1 just above the plasmon, is looked for only where the plasmon lies under 5 eV.", "Between 0.5 and 5 eV, a small sphere of it in water absorbs with its most prominent peak at 1.62 eV, where its cross-section for each volume is 9.5 μm² per μm³ and ε is 1.9 + 17i. By 5 eV that cross-section has risen further, to 51. The sphere's plasmon needs ε₁ near −3.5 and a small ε₂."]}, "run_times": {"this_property": ["r²SCAN single point with independent-particle optics (29 atoms, 6×6×6 k-mesh, 462 bands, k·p interpolation between the k-points): 4.6 min on 4 vCPUs (AMD EPYC)."]}}